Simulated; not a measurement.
{"formula": "RbFeSeS", "space_group": "Immm", "property": "effective masses", "method": {"name": "r²SCAN+rVV10 without spin–orbit coupling or phonons, as the bare bands' conductivity masses, averaged over each edge's carriers at 300 K", "program": "The DFT code and BoltzTraP2 26.3.1"}, "notes": ["A carrier's mass is the harmonic mean over directions.", "The distance to the next band is the least at one k-point, among the states within 0.1 eV of the edge.", "The moments are held in their order, which a real crystal may have lost at 300 K. Another order, even of nearly the same energy, can halve or double a heavy mass.", "Coordinates of k are in the reciprocal axes of the conventional cell.", "The remaining notes are on the crystal's structure and ground state.", "Without a U, the gap in r²SCAN+rVV10 of a compound with moments on an open d shell can be several times too narrow.", "r²SCAN+rVV10 can choose the wrong magnetic order, or give one to a crystal that really has none."], "caution": "Some of these results are doubtful; see the notes after them.", "structure": {"cell": {"a": 5.487, "b": 6.958, "c": 11.582}, "sites": [["Rb", "4i", 0, 0, 0.3353], ["Fe", "4e", 0.2436, 0, 0], ["Se", "4j", 0.5, 0, 0.1643], ["S", "4g", 0, 0.2534, 0]], "relaxed_in": "r²SCAN+rVV10", "starting_structure": "a calculated one from the Open Quantum Materials Database"}, "values": {"electron_mass_mₑ": 6.5, "electron_masses_by_direction_mₑ": {"along a": 2.7, "along b": 17, "along c": 31}, "electron_density_of_states_mass_mₑ": 11, "effective_density_of_conduction_states_at_300_K_per_cm3": 9.6e+20, "conduction_bottom_at": "Γ", "distance_to_the_next_conduction_band_of_its_spin_eV": 0.0, "hole_mass_mₑ": 1.2, "hole_masses_by_direction_mₑ": {"along b": 0.75, "along a": 0.91, "along c": 6.2}, "hole_density_of_states_mass_mₑ": 2.6, "effective_density_of_valence_states_at_300_K_per_cm3": 1e+20, "valence_top_at": "zone-boundary point k = (0.5, 0, 0.5)", "distance_to_the_next_valence_band_of_its_spin_eV": 0.16}, "ground_state": {"method": "r²SCAN+rVV10", "program": "dft", "energy_above_hull_meV_per_atom": 20, "magnetic_order": "antiferromagnetic"}, "notes_on_the_results": {"notes": ["HSE06 puts the conduction bottom at zone-boundary point k = (0, 0, 1), so the electrons' masses may differ from these.", "The gap of these bands, 1.27 eV, is well under HSE06's, 2.26, but HSE06 can overstate the gaps of such compounds, so either may be the nearer."], "on_the_method": {"known_error": "We have no test on magnets or on bands as narrow as its electrons', whose masses depend strongly on the functional, and whose real carriers often hop as small polarons."}}, "run_times": {"this_property": ["r²SCAN+rVV10 single point with band energies, 5 runs (8 atoms, 192 k-points, spin-polarised): from 38 s (bands at 256 k-points) to 70 s (bands at 320 k-points) on 16 vCPUs (Intel Xeon), summing to 4.3 min.", "BoltzTraP2, band interpolation and Boltzmann transport (8 atoms, 12 bands, 551 irreducible k-points): 7 s on 4 vCPUs (AMD EPYC).", "Together these used 69 vCPU-minutes."]}}